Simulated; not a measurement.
{"formula": "Zr3Zn2Al3", "space_group": "Cmcm", "property": "Bader charges", "method": {"name": "r²SCAN, with Bader's analysis of the density", "program": "our DFT code", "known_error": "In our tests on over 100 crystals, our DFT code's and VASP's mean charges of an element differed by 0.01 e in the median, and by about 0.3 e at most, in perchlorates, where our DFT code's match a calculation with all the electrons."}, "notes": ["Sites are numbered by element in the order of the structure's list, and are given only where an element's atoms differ by 0.05 e or more.", "A Bader charge is not an oxidation state: in a salt it's usually smaller, and in an alloy it also counts how the atoms share the space.", "Our own script averages the atoms' charges, and gives any maximum of the density on a bond between two like atoms of a non-metal or metalloid to those atoms.", "Electrons between the atoms, as in an electride, count as an atom's unless the density has a maximum there."], "structure": {"cell": {"a": 4.08, "b": 10.162, "c": 13.956}, "sites": [["Zr", "4c", 0, 0.1458, 0.25], ["Zr", "8f", 0, 0.4262, 0.1143], ["Zn", "8f", 0, 0.2856, 0.6076], ["Al", "4c", 0, 0.8654, 0.25], ["Al", "8f", 0, 0.1182, 0.0389]], "relaxed_in": "r²SCAN", "starting_structure": "a calculated one from the Alexandria database"}, "values": {"mean_charges_e": {"Zr": 1.23, "Zn": -1.84, "Al": 0.0}, "charges_of_unlike_sites_e": {"Al1": -0.49, "Al2": 0.24}, "mean_basin_volumes_Å3": {"Zr": 16.9, "Zn": 22.6, "Al": 16.3}}, "ground_state": {"method": "r²SCAN", "program": "our DFT code", "energy_above_hull_meV_per_atom": 39, "magnetic_order": "none"}, "run_times": {"this_property": ["Our DFT code, r²SCAN single point with Bader charges (16 atoms, 300 k-points): 22 s on 16 vCPUs (AMD EPYC)."]}}